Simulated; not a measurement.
{"formula": "Nb2P4O15", "space_group": "P2_1", "property": "point defect", "of": {"defect": "interstitial O"}, "method": {"name": "HSE06 supercell at one k-point, with the atoms held where r²SCAN left them after a search in PBEsol, and corrected for its size", "program": "VASP 6.6.1, with our DFT code for the band gap and the permittivities, and pydefect 0.10.1 for the correction"}, "notes": ["Charges from +4 to −2 were calculated, in a supercell of 84 atoms whose images lie 10.7 Å apart. There, at one mean-value k-point, away from Γ, VASP relaxed 23 defect structures with PBEsol, and then, with r²SCAN, the best at each charge that the defect held. A relaxation stops, often at its first step in the second functional, once it is predicted to gain under 4 meV more in the first or 8 meV in the second, and that gain is counted. One that runs out of steps may have up to 50 meV left. The size correction (after Kumagai and Oba) uses a static permittivity of 6.6 to 8.3 by axis.", "Only its likeliest places were calculated, so a lower one may have been missed.", "The remaining notes are on the crystal's structure and ground state.", "In a wide-gap oxide of Ti, V, Nb, Ta, Mo or W, the gap in r²SCAN is typically 0 to 15% below the measured edge of absorption, by our tests."], "caution": "Some of these results are doubtful; see the notes after them.", "structure": {"cell": {"a": 8.435, "b": 6.649, "c": 10.951, "beta": 105.79}, "sites": [["Nb", "2a", 0.1961, 0, 0.4017], ["Nb", "2a", 0.2158, 0.9766, 0.8975], ["P", "2a", 0.1732, 0.6731, 0.1432], ["P", "2a", 0.1901, 0.2971, 0.6577], ["P", "2a", 0.413, 0.6149, 0.6113], ["P", "2a", 0.4163, 0.3512, 0.1456], ["O", "2a", 0.0153, 0.5566, 0.094], ["O", "2a", 0.0355, 0.4152, 0.5983], ["O", "2a", 0.1606, 0.2149, 0.3159], ["O", "2a", 0.1707, 0.809, 0.7769], ["O", "2a", 0.1735, 0.809, 0.2534], ["O", "2a", 0.1993, 0.2271, 0.7909], ["O", "2a", 0.2193, 0.1273, 0.5739], ["O", "2a", 0.2218, 0.7826, 0.0376], ["O", "2a", 0.2815, 0.7108, 0.5113], ["O", "2a", 0.3089, 0.1986, 0.0661], ["O", "2a", 0.319, 0.5193, 0.1975], ["O", "2a", 0.3451, 0.4425, 0.6823], ["O", "2a", 0.4463, 0.0215, 0.4294], ["O", "2a", 0.464, 0.957, 0.9143], ["O", "2a", 0.4818, 0.7692, 0.7213]], "relaxed_in": "r²SCAN", "starting_structure": "a calculated one from the Materials Project"}, "values": {"stable_charges": null, "transition_levels": null}, "ground_state": {"method": "r²SCAN", "program": "our DFT code", "energy_above_hull_meV_per_atom": 15, "magnetic_order": "none"}, "notes_on_the_results": {"notes": ["VASP then ran HSE06 on eight of the defect's structures and on the perfect cell, with the atoms held. Those are the states that were stable in r²SCAN or might become so, and the hybrid hasn't tested any other charge. The valence-band top is the perfect cell's highest level, moved by r²SCAN's step from its k-point to the true top, and the gap of 5.3 eV is HSE06's by our DFT code.", "Its levels in HSE06 aren't settled, since not every run finished soundly.", "Counting from the valence-band top, the study from r²SCAN's energies, in the same gap, has (+3/+1) at 1.06 eV; (+1/0) at 2.24 eV; (0/−2) at 3.39 eV.", "These further numbers aren't settled. By HSE06's own states, at +3, +2, +1, 0, −1 and −2, (+3/+1) lies 1.03 eV above the valence-band top, the metastable (−1/−2) lies 2.28 eV above the valence-band top, (+1/0) lies 2.29 eV above the valence-band top and (0/−2) lies 1.89 eV below the conduction-band bottom.", "The remaining notes are on the crystal's structure and ground state.", "The crystal's relaxation began in space group P1 with 42 atoms in the primitive cell, and ended within 0.03 Å of the higher symmetry of space group P2_1."], "on_the_method": {"known_error": "This sort of defect wasn't checked systematically, but donors' levels deeper than 0.1 eV were 0.3 eV from measured ones on average, and anion vacancies' 0.5 eV."}}, "run_times": {"this_property": ["Our DFT code, r²SCAN single point, 2 runs (42 atoms): 22 s (18 k-points) and 73 s (72 k-points) on 16 vCPUs (Intel Xeon).", "Our DFT code, HSE06 single point with band energies (42 atoms, 12 k-points, bands at 1 k-point): 7.6 min on 16 vCPUs (Intel Xeon).", "Our DFT code, r²SCAN single point with band energies (42 atoms, 45 k-points, bands at 4 k-points): 46 s on 16 vCPUs (Intel Xeon).", "Our DFT code, r²SCAN DFPT Γ-point phonons, permittivity and Born charges with their ground state (42 atoms, 18 k-points, further k-points of its own for the field's response): 4.5 min on 16 vCPUs (AMD EPYC).", "pydefect, finite-size charge corrections, 39 runs: 2 to 4 s each on 4 vCPUs, summing to 96 s.", "Its runs, timed or not, include those on the perfect crystal, and the semilocal search for the defect's structures."]}}